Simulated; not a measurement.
{"formula": "ZrS3", "space_group": "Cmcm", "property": "point defect", "of": {"defect": "Br on S's site", "site": ["S", "4c", 0, 0.7233, 0.25]}, "method": {"name": "r²SCAN+rVV10 supercell at one k-point, searched from several starting structures in PBEsol, corrected for its size, and set against HSE06's band edges", "program": "VASP 6.6.1, with our DFT code for the band edges and the permittivity, and pydefect 0.10.1 for the correction"}, "notes": ["Charges from +1 to −1 were calculated, in a supercell of 48 atoms whose images lie 10.1 Å apart. There, at one mean-value k-point, away from Γ, VASP relaxed twelve defect structures with PBEsol, and then, with r²SCAN+rVV10, the best at each charge that the defect held. A relaxation stops, often at its first step in the second functional, once it is predicted to gain under 4 meV more in the first or 8 meV in the second, and that gain is counted. One that runs out of steps may have up to 50 meV left. The size correction (after Kumagai and Oba) uses a static permittivity of 5.6 to 15.1 by axis. Of two sites it is on the one that is lowest at a charge of +1, by 0.60 eV in PBEsol. Its other charges were started only there, and on another site its levels may differ.", "Br₂ is taken as no richer than at 1000 K and 1 bar, and all else is at 0 K.", "Only the nearest neighbours are listed, so longer bonds may be left out.", "The remaining notes are on the crystal's structure and ground state.", "The gap in r²SCAN+rVV10 is typically 20 to 30% too narrow, by our tests."], "caution": "The crystal's structure or ground state is in some doubt; see the notes after the results.", "structure": {"cell": {"a": 5.144, "b": 18.237, "c": 3.637}, "sites": [["Zr", "4c", 0, 0.1742, 0.25], ["S", "4c", 0, 0.7233, 0.25], ["S", "8g", 0.2015, 0.9118, 0.25]], "relaxed_in": "r²SCAN+rVV10", "starting_structure": "a calculated one from the Alexandria database"}, "values": {"host_band_gap_eV": 1.82, "stable_charges": [1, -1], "transition_levels": [{"charges": "+1/-1", "above_valence_band_eV": 1.45, "below_conduction_band_eV": 0.37}], "formation_energy_with_fermi_level_at_valence_band_top_eV": {"+1": 0.07, "-1": 2.98}, "formation_energy_with_fermi_level_in_mid_gap_eV": 0.98, "growth_for_these_energies": {"favours_the_defect": "most", "chemical_potentials_from_elements_at_0_K_eV": {"Br": -1.08, "S": -0.34}, "in_equilibrium_with": ["Br₂ gas at 1000 K and 1 bar", "solid ZrS₂ from the Materials Project"]}}, "ground_state": {"method": "r²SCAN+rVV10", "program": "our DFT code", "energy_above_hull_meV_per_atom": 7, "magnetic_order": "none"}, "notes_on_the_results": {"notes": ["Aligned by the mean electrostatic potential, HSE06's valence-band top lies 0.37 eV below r²SCAN+rVV10's, and its conduction-band bottom 0.19 eV above r²SCAN+rVV10's, whose gap is 1.27 eV with the supercell's settings. Unless it is said below, a deep level stays put while those edges move, so its depth changes by that edge's shift.", "The level (+1/−1) takes more than one electron at once (negative U), and there the charge 0 lies 0.24 eV higher by a hydrogen-like estimate.", "At a charge of +1, it has 4 Zr at 2.78 to 2.85 Å and 6 S at 3.29 to 3.36 Å, where S had 4 Zr at 2.61 to 2.72 Å and 6 S at 3.30 to 3.43 Å. At a charge of −1, it has 4 Zr at 2.80 to 2.87 Å and 8 S at 3.27 to 3.41 Å, where S had 4 Zr at 2.61 to 2.72 Å and 8 S at 3.30 to 3.43 Å.", "At a charge of −1 the extra electrons spread widely from each of the search's usual starting structures that settled in PBEsol, whose conduction band lies too low. So four distorted starting structures were relaxed again at a k-point where that band lies 0.46 eV higher. The lowest structure that kept those electrons localised was relaxed in r²SCAN+rVV10 at the usual k-point, and kept them there too.", "The remaining notes are on the crystal's structure and ground state.", "The crystal lies 7 meV per atom above another structure of this formula, one from the Materials Project in space group P2_1/m."], "on_the_method": {"known_error": "Twenty donors' levels were 0.15 eV from measured ones on average, but the seven deeper than 0.1 eV were 0.4 off and the worst 1.4; formation energies were 0.5 eV off for Schottky and Frenkel pairs, nearly all in halides, and a like calculation of neutral oxygen vacancies was 0.8 eV off."}}, "run_times": {"this_property": ["Our DFT code, r²SCAN single point, 2 runs (8 atoms): 4 s (60 k-points) and 17 s (200 k-points) on 4 vCPUs.", "Our DFT code, r²SCAN single point with band energies, 2 runs (8 atoms, 60 k-points): 6 s (bands at 4 k-points) and 22 s (bands at 83 k-points) on 4 vCPUs.", "Our DFT code, HSE06 single point with band energies (8 atoms, 96 k-points, bands at 1 k-point): 38 s on 16 vCPUs (AMD EPYC).", "Our DFT code, r²SCAN single point with band energies (8 atoms, 140 k-points, bands at 4 k-points): 6 s on 4 vCPUs (AMD EPYC).", "Our DFT code, r²SCAN DFPT Γ-point phonons, permittivity and Born charges with their ground state (8 atoms, 120 k-points, further k-points of its own for the field's response): 26 s on 16 vCPUs (AMD EPYC).", "pydefect, finite-size charge corrections, 12 runs: 2 to 3 s each on 4 vCPUs (Intel Xeon), summing to 25 s.", "Its runs, timed or not, include those on the perfect crystal, and any on an element, but not those behind its hull of competing phases."]}}